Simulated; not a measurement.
{"formula": "La2O3", "space_group": "Ia-3", "property": "vacancy", "of": {"defect": "O vacancy", "charge": 0}, "method": {"name": "r²SCAN supercell, relaxed in a fixed cell", "program": "dft", "known_error": "In 25 pure metals the vacancy's energy was 0.3 eV from the measured one on average and up to 1.1 eV off, and O's in twelve oxides 0.8 eV and up to 1.9; no alloy or metallic compound was checked, and of magnetic compounds only two oxides, whose O vacancies were 0.3 and 0.9 eV too high."}, "notes": ["It is in a supercell of 80 atoms that repeats every 11.4 Å.", "In the compound the chemical potential of O is at most its element's, and wherever it is lower, the vacancy costs less by as much.", "Only the neutral defect was calculated, though in a crystal with a gap a charged one may cost less.", "The remaining notes are on the crystal's structure and ground state.", "The gap in r²SCAN is typically 20 to 30% too narrow, by our tests."], "structure": {"cell": {"a": 11.379}, "sites": [["La", "8a", 0, 0, 0], ["La", "24d", 0.2789, 0, 0.25], ["O", "48e", 0.102, 0.1393, 0.6285]], "relaxed_in": "r²SCAN", "starting_structure": "a calculated one from the Materials Project"}, "values": {"formation_energy_with_its_atom_put_in_its_element_eV": 6.9, "the_same_with_no_atom_moved_eV": 7.51, "element_as": "O₂ molecules", "change_of_net_moment_muB": 1.9}, "ground_state": {"method": "r²SCAN", "program": "dft", "energy_above_hull_meV_per_atom": 0, "magnetic_order": "none"}, "notes_on_the_results": {"notes": ["Relaxing moves the nearest atoms: 4 La by 0.06 to 0.17 Å outwards.", "The crystal's gap in r²SCAN is 3.88 eV, and the vacancy leaves 1.0 electrons in it, about 2.4 eV above the valence band, and 1.0 electrons in levels about 0.3 eV under the conduction band. Its empty levels lie down to about 0.1 eV under the conduction band. In so small a cell, the vacancy's energy can lie 0.5 eV from a lone one's.", "A learned potential (PET-OMat) gave DFT its first guess, and found no other low minimum by pushing the atoms around this vacancy."]}, "run_times": {"this_property": ["The learned potential PET-OMat, relaxations of a supercell with a vacancy (79 atoms, 1 defect position): 39 s on 16 vCPUs (AMD EPYC).", "r²SCAN relaxation in a fixed cell, 3 runs (4 k-points): from 27 s (80 atoms, 4 steps) to 2.3 min (79 atoms, spin-polarised, 5 steps) on 16 vCPUs (AMD EPYC), summing to 3.5 min.", "r²SCAN single point, 5 runs: from 14 s (40 atoms, 54 k-points) to 4.5 min (79 atoms, 3×3×3 k-mesh, spin-polarised) on 16 vCPUs (AMD EPYC), summing to 7.7 min.", "r²SCAN single point (40 atoms, 2×2×2 k-mesh): 16 s on 4 vCPUs (AMD EPYC).", "Together these used 3.2 vCPU-hours.", "Its runs, timed or not, include those on the perfect crystal, but not any shared ones behind its element's energy."]}}